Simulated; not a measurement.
{"formula": "LuAl2", "space_group": "Fd-3m", "property": "relaxed structure and ground state", "method": {"name": "optB88-vdW", "program": "VASP 6.6.1", "in_general": "The crystal is relaxed with density functional theory in VASP, a plane-wave PAW code, using optB88-vdW, a nonlocal van der Waals functional, with spin. DFT starts from a learned potential's guess (PET-MAD or PET-OMat) where that lies near the starting structure, and from the starting structure too where the guess goes far. A few collinear magnetic orders are tried wherever a moment survives, and the relaxation keeps the starting symmetry unless such an order lowers it. All this is at 0 K, for perfectly ordered crystals, without zero-point energy, spin–orbit coupling or a Hubbard U. VASP gives the energies, forces and stresses, and our own optimiser moves the atoms and the cell, with the stress corrected for the finite cutoff."}, "values": {"volume_Å3_per_atom": 19.21, "density_g_per_cm3": 6.6, "formation_energy_eV_per_atom": -0.493, "band_gap_eV": 0.0, "magnetic_order": "none"}, "structure": {"origin_choice": 2, "cell": {"a": 7.725}, "sites": [["Lu", "8a", 0.125, 0.125, 0.125], ["Al", "16d", 0.5, 0.5, 0.5]], "relaxed_in": "optB88-vdW", "starting_structure": "a calculated one from the Materials Project", "before_relaxation": {"space_group": "Fd-3m", "origin_choice": 2, "cell": {"a": 7.712}, "sites": [["Lu", "8a", 0.125, 0.125, 0.125], ["Al", "16d", 0.5, 0.5, 0.5]]}}, "notes_on_the_results": {"notes": ["Relaxed LuAl₂: space group Fd-3m, 6 atoms in the primitive cell, 19.21 Å³ per atom, 6.60 g/cm³", "Neighbours: Lu has 12 Al at 3.20 Å and 4 Lu at 3.35 Å. Al has 6 Al at 2.73 Å and 6 Lu at 3.20 Å [icosahedron].", "Formation energy: −0.493 eV per atom, from hcp Lu (space group P6_3/mmc) and fcc Al (space group Fm-3m).", "Magnetism: no moments. No lower state came from starting with parallel spins.", "Band gap (optB88-vdW): none, so it is a metal. The density of states at the Fermi level, averaged over about 0.1 eV, is 0.63 per eV per atom."]}, "run_times": {"this_calculation": ["VASP, optB88-vdW single point, 4 runs (6 atoms): from 16 s (4×4×4 k-mesh, spin-polarised, light settings) to 32 s (6×6×6 k-mesh, spin-polarised, light settings) on 16 vCPUs, summing to 88 s.", "The learned potential PET-OMat, finite-difference Hessian to precondition DFT's relaxation (6 atoms): 10 s on 4 vCPUs (Intel Xeon).", "VASP, optB88-vdW relaxation (6 atoms, 6×6×6 k-mesh, 3 steps): 44 s on 16 vCPUs (AMD EPYC).", "VASP, optB88-vdW single point with band energies (6 atoms, 7×7×7 k-mesh, bands at 45 k-points): 50 s on 16 vCPUs (AMD EPYC).", "Together these used 49 vCPU-minutes."]}}